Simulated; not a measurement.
{"material": "amorphous SiO₂/largely crystalline HfO₂ with an oxide layer of 75% Sc and 25% Ti", "family": "dipole layers between amorphous silica and largely crystalline hafnia", "design": {"dopant": "Ti", "codopant": "Sc", "share": 75}, "added_cations_1e14_per_cm2": {"Sc": 5.44, "Ti": 1.81}, "method": "Learned potentials made this structure. NEP89 quenched the two films, and PET-MAD relaxed them, and then, with every mass set to 25 u, melted the middle of the stack at 5000 K, held it at 3200 K for 4.5 ps, cooled it to 1400 K in 9 ps and then to 100 K, and relaxed it. r²SCAN at 500 eV (PAW, Γ point, dipole correction) then relaxed it for up to 12 steps, towards 0.12 eV/Å. Atoms tagged 0 stayed where the potentials put them, and those tagged 2 moved as one body. The undoped stacks' and crystalline oxides' values were calculated beforehand in the DFT code, with the same PAW files. A threshold shift is the vacuum step of a blank, which is the same stack with a layer of HfO₂, less this stack's.", "check_against_measurements": "This method missed its check: for six elements, differences between mean shifts were 0.32 V off, where 0.25 was allowed and predicting no change gives 0.44. That supports a large change's direction, and not its size. The other quantities are unchecked. Measured with Sc alone, in other stacks: −0.05 V for a whole film of its oxide, with fixed charge taken out (Adachi et al., ECS Transactions 11(4), 157, 2007). Measured with Ti alone, in other stacks: about +0.25 V for 1 nm of its oxide (Maeng et al., Applied Physics Letters 96, 082905, 2010).", "limits": "There is no silicon channel, gate metal or fixed charge, and the layer was put at the interface by hand. The potentials have no explicit long-range electrostatics. PET-MAD's energies favour large dipoles more than r²SCAN's do, so it probably exaggerates differences between layers. The slab's free faces can set its gap. The melt's height is fixed by an assumed volume for each oxide, which the added thickness mostly repeats.", "note": "This is one small glass. Its step scatters from glass to glass by 0.6 to 1.2 V, depending on the layer, so only the mean of many is a prediction. A state's shares are as the DFT code divides it among the atoms, and another division would give other shares.", "zero_of_the_shifts": "The blank only adds HfO₂ to HfO₂, which should shift nothing, yet its vacuum step lies 0.26 ± 0.05 V from that of the stack with no layer, for an unknown cause. So the zero of these shifts is unsure by about that much, and those from the blank were mostly more negative than the measured ones. This layer's mean shift is negative from the blank and positive from the stack with no layer, so the calculation doesn't show which way it moves a threshold.", "threshold_shift_of_all_cells_V": {"mean": -0.134, "standard_error": 0.06, "cells": 128, "mean_from_the_stack_with_no_layer": 0.131}, "r2SCAN": {"vacuum_step_hafnia_less_silica_eV": -1.362, "slab_gap_eV": 3.869, "highest_filled_state_shares": {"O": 0.95, "Si": 0.02, "Hf": 0.01, "Ti": 0.0, "Sc": 0.02}, "lowest_empty_state_shares": {"O": 0.26, "Si": 0.0, "Hf": 0.07, "Ti": 0.55, "Sc": 0.12}, "threshold_shift_V": 0.566, "largest_force_left_eV_per_angstrom": 0.079, "dopants": {"Sc": {"effective_coordination_number": 4.36, "oxygen_bond_angstrom": 2.028, "share_of_its_oxygens_on_Si": 0.26, "share_of_its_oxygens_on_Hf": 0.47}, "Ti": {"effective_coordination_number": 3.56, "oxygen_bond_angstrom": 1.809, "share_of_its_oxygens_on_Si": 0.12, "share_of_its_oxygens_on_Hf": 0.5}}, "Si_O_Si_bridges": 46, "oxygens_on_one_Si": 5, "O_O_bonds": 0}, "structure_from_the_learned_potentials": {"cell_angstrom": [10.5, 10.5, 29.0], "elements": "O Si O O Si O O O Si O O O Si Si O O Si O O Si Si Si O O O O O O O Si Si O O Si O Si Si O Si O O O O O O O Si O O Si O Si O Si O Si O O O Si O O O Si O O Si Si O O O O O O Hf O O Hf O Hf O Hf O O Hf O O O O O O Hf O O Hf Hf O O Hf O Hf O O O O O O Hf Hf Hf O Hf O Hf Hf O Hf O O O O Hf O O O Hf Hf O O Hf O O O Hf O O Hf O O O Hf O O O O Ti O O O O O Sc O Sc Ti O Sc O Sc O O Sc O Sc O", "tags": "111010011110011110000000011011011100110100001000111110100110100100001011222122221211212122112121111122112111112221121122112212211222121112221221111111111111111111111", "positions_angstrom": [[9.341, 6.366, 11.656], [9.612, 7.957, 11.981], [5.912, 6.066, 9.282], [5.727, 4.44, 7.468], [2.122, 7.636, 12.086], [9.86, 3.636, 6.068], [4.069, 10.345, 7.806], [7.307, 7.687, 10.387], [2.076, 1.708, 11.047], [6.879, 3.788, 9.817], [2.514, 7.415, 13.753], [3.89, 1.062, 5.464], [5.192, 7.603, 6.252], [5.84, 0.705, 11.206], [1.01, 4.965, 10.206], [3.24, 5.784, 9.215], [1.68, 6.224, 9.423], [2.062, 2.992, 5.817], [9.553, 6.292, 6.226], [6.739, 4.906, 8.625], [4.602, 10.347, 6.261], [10.162, 10.208, 6.694], [0.714, 2.523, 8.004], [4.682, 3.587, 5.38], [3.867, 2.398, 7.722], [3.833, 7.124, 15.875], [2.078, 0.752, 12.335], [0.279, 1.008, 5.896], [8.889, 2.191, 9.509], [8.386, 8.527, 9.523], [3.622, 2.554, 6.103], [1.684, 7.514, 10.393], [4.618, 0.756, 12.266], [5.987, 8.088, 11.252], [6.201, 0.14, 6.429], [4.479, 6.776, 9.096], [9.449, 4.992, 12.527], [0.607, 1.561, 10.419], [4.22, 1.172, 8.748], [3.077, 1.221, 9.878], [7.399, 4.626, 5.492], [4.439, 8.884, 5.554], [8.222, 4.952, 7.939], [5.248, 6.187, 5.457], [5.564, 1.036, 9.639], [1.017, 6.368, 7.933], [5.783, 4.693, 5.875], [9.318, 7.638, 8.562], [0.495, 4.556, 12.739], [1.714, 4.642, 11.649], [3.155, 8.947, 11.947], [3.321, 10.32, 12.811], [0.592, 8.133, 12.539], [8.778, 4.847, 6.392], [6.405, 9.697, 11.559], [7.301, 9.563, 6.931], [8.658, 9.953, 6.153], [2.453, 3.218, 11.522], [0.47, 9.746, 15.447], [10.303, 7.266, 7.317], [7.109, 1.699, 11.539], [10.142, 0.188, 8.248], [4.367, 7.405, 7.622], [7.927, 2.868, 10.641], [7.586, 9.566, 8.534], [0.325, 8.695, 6.663], [10.347, 1.604, 9.015], [0.586, 2.57, 6.388], [8.658, 3.798, 11.76], [6.732, 8.081, 6.529], [9.374, 9.01, 10.73], [4.709, 7.92, 10.247], [8.744, 9.454, 21.606], [5.245, 6.732, 21.805], [1.746, 8.206, 23.191], [7.955, 7.622, 19.085], [3.487, 1.81, 23.615], [10.491, 0.369, 22.085], [5.238, 4.202, 21.608], [10.492, 5.618, 22.092], [10.393, 8.718, 18.359], [5.247, 8.205, 23.195], [3.582, 5.538, 19.96], [0.299, 3.199, 18.894], [6.993, 0.368, 22.092], [2.235, 5.369, 17.717], [6.99, 1.807, 23.62], [7.005, 5.108, 19.775], [10.495, 9.501, 23.558], [1.743, 6.731, 21.803], [7.893, 7.215, 16.14], [8.944, 4.246, 19.38], [1.741, 1.482, 21.799], [6.528, 2.399, 16.242], [8.739, 2.954, 23.196], [1.716, 9.418, 19.164], [3.521, 0.171, 19.932], [9.54, 0.926, 13.427], [6.899, 1.29, 17.765], [6.945, 10.329, 19.898], [1.739, 2.954, 23.192], [6.998, 9.501, 23.568], [1.732, 0.714, 18.094], [5.998, 5.539, 14.861], [3.494, 7.062, 23.615], [5.151, 0.09, 17.856], [3.227, 3.052, 19.491], [5.081, 4.177, 19.506], [10.23, 1.416, 18.217], [3.516, 6.94, 17.829], [10.491, 1.807, 23.616], [3.492, 5.618, 22.09], [8.744, 6.732, 21.804], [3.651, 1.519, 18.258], [1.775, 4.517, 19.425], [8.742, 1.485, 21.802], [9.426, 8.848, 16.384], [10.434, 0.156, 19.966], [3.497, 9.504, 23.566], [10.496, 7.059, 23.619], [8.394, 2.37, 18.799], [8.763, 9.317, 19.542], [5.25, 9.452, 21.61], [5.243, 1.481, 21.806], [5.326, 5.112, 17.677], [8.746, 8.205, 23.192], [6.992, 5.617, 22.093], [10.49, 5.462, 19.993], [5.443, 7.722, 18.265], [3.492, 0.368, 22.089], [6.982, 4.25, 23.569], [1.749, 9.453, 21.605], [2.358, 8.574, 17.409], [5.239, 2.956, 23.194], [3.313, 8.179, 19.601], [8.595, 10.431, 17.819], [5.073, 9.32, 19.486], [8.733, 4.204, 21.611], [6.996, 7.058, 23.62], [1.739, 4.203, 21.609], [7.0, 6.458, 17.84], [10.484, 4.25, 23.565], [3.488, 4.253, 23.566], [8.662, 5.134, 17.581], [0.313, 4.428, 15.817], [9.615, 5.62, 15.875], [0.007, 7.169, 15.887], [8.815, 5.407, 14.014], [8.519, 8.334, 13.134], [5.819, 7.301, 12.676], [3.651, 4.403, 14.647], [4.102, 6.219, 14.058], [9.978, 1.703, 16.321], [7.264, 6.822, 14.152], [0.216, 1.021, 14.799], [3.636, 2.778, 16.741], [2.312, 8.594, 15.326], [5.602, 2.368, 18.908], [2.147, 3.624, 15.628], [2.704, 5.891, 12.03], [8.042, 9.841, 15.302], [5.25, 3.907, 15.91], [1.61, 2.064, 14.638], [8.023, 10.297, 13.46], [3.317, 10.028, 14.381]]}, "structure_after_r2SCAN": {"cell_angstrom": [10.5, 10.5, 29.0], "elements": "O Si O O Si O O O Si O O O Si Si O O Si O O Si Si Si O O O O O O O Si Si O O Si O Si Si O Si O O O O O O O Si O O Si O Si O Si O Si O O O Si O O O Si O O Si Si O O O O O O Hf O O Hf O Hf O Hf O O Hf O O O O O O Hf O O Hf Hf O O Hf O Hf O O O O O O Hf Hf Hf O Hf O Hf Hf O Hf O O O O Hf O O O Hf Hf O O Hf O O O Hf O O Hf O O O Hf O O O O Ti O O O O O Sc O Sc Ti O Sc O Sc O O Sc O Sc O", "tags": "111010011110011110000000011011011100110100001000111110100110100100001011222122221211212122112121111122112111112221121122112212211222121112221221111111111111111111111", "positions_angstrom": [[9.468, 6.502, 11.553], [9.722, 8.092, 11.896], [5.928, 6.084, 9.273], [5.727, 4.44, 7.468], [2.206, 7.723, 11.962], [9.86, 3.636, 6.068], [4.069, 10.345, 7.806], [7.35, 7.712, 10.389], [2.082, 1.739, 11.024], [6.875, 3.805, 9.828], [2.581, 7.482, 13.605], [3.89, 1.062, 5.464], [5.192, 7.603, 6.252], [5.871, 0.791, 11.163], [1.012, 5.006, 10.168], [3.262, 5.759, 9.186], [1.714, 6.243, 9.388], [2.062, 2.992, 5.817], [9.553, 6.292, 6.226], [6.739, 4.906, 8.625], [4.602, 10.347, 6.261], [10.162, 10.208, 6.694], [0.714, 2.523, 8.004], [4.682, 3.587, 5.38], [3.867, 2.398, 7.722], [3.906, 7.329, 15.705], [2.094, 0.802, 12.329], [0.279, 1.008, 5.896], [8.9, 2.221, 9.498], [8.408, 8.554, 9.503], [3.622, 2.554, 6.103], [1.755, 7.586, 10.284], [4.661, 0.85, 12.222], [6.015, 8.179, 11.181], [6.201, 0.14, 6.429], [4.479, 6.776, 9.096], [9.527, 5.127, 12.431], [0.612, 1.564, 10.412], [4.22, 1.172, 8.748], [3.084, 1.198, 9.88], [7.399, 4.626, 5.492], [4.439, 8.884, 5.554], [8.222, 4.952, 7.939], [5.248, 6.187, 5.457], [5.592, 1.13, 9.605], [1.017, 6.368, 7.933], [5.783, 4.693, 5.875], [9.318, 7.638, 8.562], [0.554, 4.653, 12.684], [1.769, 4.698, 11.588], [3.241, 9.048, 11.837], [3.378, 10.391, 12.75], [0.704, 8.301, 12.411], [8.778, 4.847, 6.392], [6.438, 9.78, 11.443], [7.301, 9.563, 6.931], [8.658, 9.953, 6.153], [2.475, 3.257, 11.448], [0.582, 10.022, 15.186], [10.303, 7.266, 7.317], [7.172, 1.751, 11.539], [10.142, 0.188, 8.248], [4.367, 7.405, 7.622], [7.976, 2.938, 10.628], [7.586, 9.566, 8.534], [0.325, 8.695, 6.663], [10.347, 1.604, 9.015], [0.586, 2.57, 6.388], [8.704, 3.929, 11.696], [6.732, 8.081, 6.529], [9.4, 9.132, 10.655], [4.734, 7.949, 10.205], [8.849, 9.703, 21.287], [5.349, 6.98, 21.486], [1.85, 8.454, 22.872], [7.974, 7.885, 18.824], [3.591, 2.058, 23.296], [10.596, 0.618, 21.766], [5.342, 4.451, 21.289], [10.596, 5.867, 21.773], [10.46, 8.964, 18.074], [5.352, 8.453, 22.876], [3.666, 5.783, 19.635], [0.396, 3.421, 18.587], [7.097, 0.616, 21.773], [2.357, 5.507, 17.389], [7.095, 2.056, 23.301], [7.108, 5.343, 19.478], [10.599, 9.749, 23.239], [1.847, 6.98, 21.484], [8.053, 7.554, 15.936], [9.039, 4.474, 19.08], [1.846, 1.73, 21.48], [6.687, 2.625, 15.937], [8.843, 3.203, 22.877], [1.818, 9.669, 18.896], [3.638, 0.417, 19.622], [9.715, 1.222, 13.147], [7.016, 1.516, 17.45], [7.049, 10.608, 19.581], [1.844, 3.202, 22.873], [7.102, 9.75, 23.249], [1.844, 0.936, 17.783], [6.17, 5.847, 14.868], [3.599, 7.31, 23.296], [5.256, 0.321, 17.528], [3.335, 3.271, 19.193], [5.178, 4.383, 19.21], [10.339, 1.649, 17.89], [3.616, 7.126, 17.647], [10.596, 2.055, 23.297], [3.597, 5.867, 21.771], [8.848, 6.98, 21.485], [3.762, 1.74, 17.942], [1.867, 4.708, 19.116], [8.846, 1.733, 21.484], [9.513, 9.16, 16.082], [10.538, 0.406, 19.66], [3.601, 9.752, 23.247], [10.6, 7.307, 23.3], [8.503, 2.616, 18.465], [8.854, 9.552, 19.237], [5.354, 9.7, 21.291], [5.347, 1.729, 21.487], [5.396, 5.357, 17.442], [8.85, 8.454, 22.874], [7.096, 5.865, 21.774], [10.598, 5.689, 19.676], [5.527, 7.97, 17.952], [3.596, 0.616, 21.77], [7.087, 4.498, 23.25], [1.853, 9.701, 21.286], [2.378, 8.702, 17.216], [5.343, 3.204, 22.875], [3.449, 8.441, 19.357], [8.704, 10.673, 17.508], [5.194, 9.571, 19.167], [8.838, 4.452, 21.292], [7.101, 7.306, 23.301], [1.844, 4.451, 21.29], [7.072, 6.7, 17.547], [10.589, 4.498, 23.246], [3.592, 4.501, 23.247], [8.759, 5.411, 17.315], [0.43, 4.701, 15.624], [9.764, 5.906, 15.68], [0.161, 7.47, 15.594], [8.888, 5.598, 13.886], [8.656, 8.514, 13.048], [5.863, 7.451, 12.626], [3.856, 4.632, 14.399], [4.28, 6.478, 13.928], [10.1, 1.956, 16.006], [7.397, 7.075, 14.031], [0.414, 1.3, 14.509], [3.773, 3.034, 16.473], [2.26, 8.666, 15.166], [5.712, 2.602, 18.584], [2.311, 3.976, 15.423], [2.755, 5.961, 11.885], [8.12, 10.173, 15.019], [5.393, 4.119, 15.674], [1.776, 2.402, 14.44], [8.21, 10.573, 13.174], [3.39, 10.088, 14.306]]}, "run_times": ["melt and quench of 2 cells with the learned potential PET-MAD, 64 runs (165 atoms): 2,443 to 5,454 s each on 4 vCPUs (AMD EPYC, Intel Xeon).", "r²SCAN relaxation, 128 runs (165 atoms): 82 to 1,142 s each on 16 vCPUs (AMD EPYC, Intel Xeon).", "HSE06 single point, 4 runs (165 atoms): 401 to 666 s each on 16 vCPUs (AMD EPYC)."]}